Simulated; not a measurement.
{"title": "A matched pair for the selective deposition of HfO₂: Hf(NEtMe)₄, with BuPO₃H₂ as the inhibitor, on Ru(0001) and on HfO₂", "precursor": "Hf(NEtMe)₄ [tetrakis(ethylmethylamido)hafnium]", "inhibitor": "BuPO₃H₂ [butylphosphonic acid]", "co-reactant": "H₂O [water]", "series": ["Selective deposition: each precursor, after BuPO₃H₂ [butylphosphonic acid], on two surfaces. The first is bare Ru(0001), and the second is amorphous HfO₂ with 6.7 OH per nm²", "Selective deposition: Hf(NEtMe)₄ [tetrakis(ethylmethylamido)hafnium], after each inhibitor, on two surfaces. The first is bare Ru(0001), and the second is amorphous HfO₂ with 6.7 OH per nm²"], "method": "Plane-wave PAW DFT, on periodic slabs. Learned potentials quenched any glass and proposed the poses and paths, and r²SCAN+rVV10 refined the lowest, so it gives the structures, bond lengths and charges. The other functionals' energies are single points on those structures, with hybrids only where the slab has a gap. A lower pose or path may exist, and only a few sorts of first reaction were searched. On a layer those were up to three sorts at what is left of the surface, and one attack on the inhibitor.", "known_errors": "Such calculations failed our test of whether they predict a measured selectivity. A kinetic rule, which we fixed beforehand, turned their energies into a call of growth on one surface, on the other, or with no selectivity. It was right for 22 of 50 published cases (44%), where always saying “no selectivity” is right for 25. Of the 25 selective cases it got 6 and had 3 backwards, and it called 9 of the other 25 selective. Where all the functionals agreed it was right for 19 of 38. On 24 further cases it got 11, as does that same guess. This tests the slabs, the energies and that rule together, and says nothing of any one energy's accuracy. The simpler comparisons of rates that are given here weren't tested themselves, and neither they nor the methods' agreement should be read as a forecast of whether or where a film grows. Each surface is one small, ideal patch, which is taken to stay as it is. A rate is that of the most reactive site that was found, however scarce, so a face with few such sites can seem as reactive as one with many. Steps, grain boundaries, dirt, later reactions, the precursor's decomposition in the gas and the growth of nuclei are left out, so a ratio of first steps' rates isn't a film's selectivity. This method's transition states missed our check against measurements: r²SCAN+rVV10 put 18 of 19, mostly of small molecules on silicon and metals, lower against the gas than experiments do, and was off by 0.38 eV on average (76% of their mean size, or 3.7 decades in a rate at 250 °C), and rev-vdW-DF2 by 0.30 eV (59%). A second check judged r²SCAN+rVV10's mean errors by pass marks that we fixed beforehand. Its measurements are mostly of small molecules, and its desorptions mostly of weakly bound ones, near 200 K. The 55 free-energy barriers to desorption from metals were 22% off, mostly too high, which passes, but is no better than guessing one value for all (rev-vdW-DF2 was 30% off, mostly too low, and misses). Without Au and Ag r²SCAN+rVV10's error is 32%, which would miss. The 31 on bare oxides and graphite were 18% off, which passes (rev-vdW-DF2 was 29% off, and misses). The 20 prefactors of desorption were 1.5 decades off, mostly too high, which only just passes, but is no better than guessing one value for all. The 16 free-energy barriers to a first reaction on metals were 26% off, mostly too low, which misses (rev-vdW-DF2 was 26% off, mostly too low, and misses). The 14 free-energy barriers to a layer's decomposition on metals were 51% off, mostly too high, which misses, and is no better than guessing one value for all (rev-vdW-DF2 was 50% off, and misses). The worst was four times too high, in a perfect layer that left its fragments no free site, and 3 more layers gave no value. The 10 chances that a precursor reacts at a collision were 4.2 decades off, too high in 8, which misses, and is no better than guessing one value for all (rev-vdW-DF2 was 4.0 decades off, too high in 8, and misses). About half of those references are our estimates from the dose that saturates a face, whereas the calculation is for its best site. The 12 chances that H₂ or CH₄ reacts at a collision with a metal were 1.6 decades off, too high in 12, which passes (rev-vdW-DF2 was 1.0 decades off, too high in 10, and passes). The 43 full layers' densities were 27% off, which misses. On metals the outcome was right for 42 of 43 molecules that react on heating, and 18 of 27 that leave whole, which misses. Another 5 of its slowest cases hadn't ended. No rate was checked for a precursor of Mo, Ru or Hf, on a native oxide, or for any precursor on a layer.", "definitions": "Energies are electronic ones, in eV, with no zero-point term. A binding energy, a top and a reaction energy count from the surface and the molecule apart, and are negative where they lie lower. A reaction's top is its highest saddle, or what stands in for one, and its products may lie higher still. Its barrier is that top above the whole molecule's bound state, as it's given. No barrier was searched between that state and the gas or a path's start, so the desorption barrier is taken as the binding's size. A reaction's values are those of the site where its path was followed, and its product may lie lower at another. A table of the fastest reaction's rates takes each method's own fastest at each temperature. But on a layer each reaction's way in from the gas was followed too, and gives the top where it's the harder step. A layer's loss counts from the intact layer, with any co-reactant apart. It's that of one of the better-held molecules, so a weaker one may go sooner, and the last ones later. A method that has no value for it is given r²SCAN+rVV10's in the fates. Those and the uptakes are a freshly dosed layer's, before any co-reactant. A star marks what is bound to the surface, and ·H a molecule or ligand that has taken up a hydrogen.", "rates": {"about": "Rates are by transition-state theory, from each named method's energies on r²SCAN+rVV10's structures, with a value for each temperature. The spread is the range of the methods' logarithms. rev-vdW-DF2 and optB88-vdW are close kin, so their agreement shows little. Gases are ideal, with their translation, rigid rotation, symmetry number and spin. Calculated vibrations are r²SCAN+rVV10's harmonic ones, of the whole molecule and of the surface's light atoms that it engages. A small imaginary one counts as real, and any under 50 cm⁻¹ is raised to that. Estimated vibrations come from a rule of ours, which turns a gas's rigid motions into soft vibrations and is fitted to calculated ones, so their prefactors are only typical ones. On 919 calculated states, most of them outside that fit, it misses the free energy's thermal part by 12% on average (about 13-fold in a rate at 280 °C), and by far more with bulky ligands, so it's shifted to match a like calculated state where there is one. For a bulky precursor that is bonded or reacting on an insulator's layer, that shift instead comes from fits of ours to how tightly its structure is held, made on about 4,000 calculated states. With each face left out in turn, they miss those states' thermal part by 5% on average (about threefold in a rate at 250 °C). They're less sure in the most crowded states, and at a top that is no saddle. On a conductor's layer the same fits are used, and are less sure, since they were made on insulators. They're corrected there by half of their mean miss on the clean face, for that precursor or else for others. Every site is taken to cover 0.2 nm², to match the calculated one, to ignore its neighbours and to trap each molecule that strikes it while it's empty. Desorption follows from that by detailed balance. “At once” marks a constant over kT/h, about 10¹³ s⁻¹, where this theory fails and no spread is given. A reaction's rate is how fast an unreacted site is converted for good, if that were its only reaction. A product can fall back until its by-product leaves, or until a further step uses it up, which is assumed to take a second. Only the time that a site spends unreacted is counted, so a rate can exceed that step's. A reaction with no barrier, whose product lies below the bound molecule, is taken straight from the gas, with no wait as that molecule, so its rate is an upper limit. A layer's group that leaves as a molecule counts as lost only once it's in the gas. An H atom that splits off an arriving molecule on a metal is assumed not to return. The rate includes the wait for a molecule, so it can't exceed the collisions, and methods that all reach that limit may still differ on the barrier. Tunnelling, other conformers and a weakly bound molecule's free gliding are left out, so the spread isn't the whole error. These are single steps on an ideal face, and not rates of growth.", "celsius": [150, 250, 350], "pressures_Pa": {"precursor": 10, "inhibitor": 100, "co-reactant": 100}}, "surfaces": {"Ru(0001)": {"is": "bare Ru(0001)", "work_function_eV": {"r²SCAN+rVV10": 5.15}}, "HfO₂": {"is": "amorphous HfO₂ with 6.7 OH per nm²", "note": "This is one patch of 1.2 nm² of one glass, whose sites differ from each other and from other patches'.", "slab's_band_edges_from_the_vacuum_eV": {"r²SCAN+rVV10": {"highest_filled": -5.69}, "HSE06-D3(BJ)": {"highest_filled": -6.39, "lowest_empty": -1.07}}}}, "precursor_on_the_clean_surfaces": {"Ru(0001)": {"cell": "1.01 nm², 64 atoms before the gas, 3×3 k-points and 510 eV", "doubts": ["Some of these results are doubtful; see the notes after them."], "whole_molecule": {"held_by": "3 bonds between its Hf and the face's Ru and 3 bonds between its N and the face's Ru", "shortest_distances_Å": {"its Hf to the face's Ru": 2.86, "its N to the face's Ru": 2.24}, "its_most_stretched_bond": "Hf–N, by 5%", "bader_charge_of_the_bound_molecule_e": 0.02, "binding_energy_eV": {"r²SCAN+rVV10": -3.86, "rev-vdW-DF2": -3.09, "optB88-vdW": -3.1, "spread": "0.77 eV (20%)"}, "vibrations": "calculated", "desorption": {"log10_prefactor_per_second_at_250_C": 23.8, "log10_rate_constant_per_second": {"r²SCAN+rVV10": [-22.4, -13.5, -7.6], "rev-vdW-DF2": [-13.2, -6.1, -1.3], "optB88-vdW": [-13.3, -6.2]}}}, "fastest_reaction_by_r²SCAN+rVV10_at_250_C": {"equation": "Hf(NEtMe)₄ → C₁₂H₃₁HfN₄* + H*, by C–H scission", "doubts": ["Some of these results are doubtful; see the notes after them."], "sort": "scission of one of its C–H bonds", "lengths_at_its_top_Å": {"C–H, parting": 1.52}, "bader_charge_of_the_gas's_atoms_at_its_end_e": -0.46, "vibrations": "calculated", "log10_prefactor_per_second_at_250_C": 13.1, "notes_on_the_results": {"doubts": ["On its path the molecule comes near its periodic image, so the values include that contact."]}}, "other_reactions": [{"equation": "Hf(NEtMe)₄ → Hf(NEtMe)₃* + NEtMe*", "doubts": ["Some of these results are doubtful; see the notes after them."], "notes_on_the_results": {"doubts": ["At 250 °C its product mostly falls back.", "Its top is a saddle that a separate search of ours found, and wasn't converged again here.", "On its path the molecule comes near its periodic image, so the values include that contact."]}}], "notes_on_the_results": {"doubts": ["The bound molecule comes within 2.4 Å of its periodic image, so its energy includes that contact."]}}, "HfO₂": {"cell": "1.19 nm², 105 atoms before the gas, 1×1 k-points and 540 eV", "doubts": ["Some of these results are doubtful; see the notes after them."], "whole_molecule": {"held_by": "1 bond between its Hf and the face's O, 1 bond between its N and the face's Hf and 1 hydrogen bond between its N and the face's H", "shortest_distances_Å": {"its Hf to the face's O": 2.15, "its N to the face's Hf": 2.41, "its N to the face's H": 1.9}, "its_most_stretched_bond": "Hf–N, by 13%", "bader_charge_of_the_bound_molecule_e": 0.06, "binding_energy_eV": {"r²SCAN+rVV10": -2.19, "rev-vdW-DF2": -1.8, "optB88-vdW": -2.23, "HSE06-D3(BJ)": -2.26, "ωB97M-V": -2.36, "spread": "0.56 eV (26%)"}, "vibrations": "calculated", "desorption": {"log10_prefactor_per_second_at_250_C": 23.3, "log10_rate_constant_per_second": {"r²SCAN+rVV10": [-1.6, 3.2, 6.4], "rev-vdW-DF2": [3.2, 7.0, 9.6], "optB88-vdW": [-2.0, 2.9, 6.1], "HSE06-D3(BJ)": [-2.3, 2.6, 5.9], "ωB97M-V": [-3.5, 1.6, 5.1], "spread": [6.7, 5.4, 4.5]}}}, "fastest_reaction_by_r²SCAN+rVV10_at_250_C": {"equation": "O–H* + Hf(NEtMe)₄ → O–Hf(NEtMe)₃* + HNEtMe", "doubts": ["Some of these results are doubtful; see the notes after them."], "sort": "exchange of its NEtMe with the face's O–H", "lengths_at_its_top_Å": {"O–H, parting": 1.12, "H–N, forming": 1.46, "Hf–O, forming": 2.67}, "reaction_energy_with_the_by_product_in_the_gas_eV": {"r²SCAN+rVV10": -2.32, "rev-vdW-DF2": -1.95, "optB88-vdW": -2.33, "HSE06-D3(BJ)": -2.55, "ωB97M-V": -2.5, "spread": "0.60 eV (26%)"}, "vibrations": "calculated", "log10_prefactor_per_second_at_250_C": 12.3, "notes_on_the_results": {"doubts": ["On its path the molecule comes near its periodic image, so the values include that contact."]}}, "other_reactions": [{"equation": "Hf(NEtMe)₄ → HfC₁₂H₃₂N₄(H)*, with what it took from the face in brackets", "doubts": ["Its top is the highest structure on the lowest way through all that DFT's search calculated, and may be no true saddle."]}, {"equation": "Hf(NEtMe)₄ → Hf(NEtMe)₃* + NEtMe*", "notes_on_the_results": {"doubts": ["At 250 °C its product mostly falls back."]}}], "notes_on_the_results": {"doubts": ["The bound molecule comes within 2.6 Å of its periodic image, so its energy includes that contact.", "The face has rearranged under the bound molecule, in that 1 of its Hf–O bonds parted. The binding includes that, and no barrier to it was searched for."]}}}, "inhibitor_on_the_clean_surfaces": {"Ru(0001)": {"cell": "1.01 nm², 64 atoms before the gas, 3×3 k-points and 540 eV", "whole_molecule": {"held_by": "1 bond between its O and the face's Ru", "shortest_distances_Å": {"its O to the face's Ru": 2.14}, "bader_charge_of_the_bound_molecule_e": -0.06, "binding_energy_eV": {"r²SCAN+rVV10": -1.78, "rev-vdW-DF2": -1.46, "optB88-vdW": -1.57, "spread": "0.32 eV (18%)"}, "vibrations": "calculated", "desorption": {"log10_prefactor_per_second_at_250_C": 18.9, "log10_rate_constant_per_second": {"r²SCAN+rVV10": [-2.1, 2.0, 4.7], "rev-vdW-DF2": [1.8, 5.1, 7.3], "optB88-vdW": [0.4, 4.0, 6.4], "spread": [3.9, 3.1, 2.6]}}}, "fastest_reaction_by_r²SCAN+rVV10_at_250_C": {"equation": "BuPO₃H₂ → O₂P(OH)Bu* + H*, by O–H scission", "sort": "scission of its O–H bond", "lengths_at_its_top_Å": {"O–H, parting": 1.25}, "bader_charge_of_the_gas's_atoms_at_its_end_e": -0.94, "vibrations": "calculated", "log10_prefactor_per_second_at_250_C": 12.6}, "other_reactions": [{"equation": "BuPO₃H₂ → C₄H₁₀O₃P* + H*, by C–H scission", "doubts": ["Some of these results are doubtful; see the notes after them."], "notes_on_the_results": {"doubts": ["On its path the molecule comes near its periodic image, so the values include that contact.", "Its reaction energy is that of a lower form of the product, to which no way was calculated."]}}]}, "HfO₂": {"cell": "1.19 nm², 105 atoms before the gas, 1×1 k-points and 540 eV", "whole_molecule": {"held_by": "1 bond between its O and the face's Hf and 2 hydrogen bonds between its H and the face's O", "shortest_distances_Å": {"its O to the face's Hf": 2.17, "its H to the face's O": 1.44}, "its_most_stretched_bond": "O–H, by 10%", "bader_charge_of_the_bound_molecule_e": -0.06, "binding_energy_eV": {"r²SCAN+rVV10": -2.2, "rev-vdW-DF2": -1.91, "optB88-vdW": -2.15, "HSE06-D3(BJ)": -2.32, "ωB97M-V": -2.15, "spread": "0.41 eV (19%)"}, "vibrations": "calculated", "desorption": {"log10_prefactor_per_second_at_250_C": 20.8, "log10_rate_constant_per_second": {"r²SCAN+rVV10": [-5.4, -0.3, 3.0], "rev-vdW-DF2": [-1.9, 2.5, 5.4], "optB88-vdW": [-4.8, 0.1, 3.4], "HSE06-D3(BJ)": [-6.8, -1.5, 2.1], "ωB97M-V": [-4.7, 0.2, 3.5], "spread": [4.9, 4.0, 3.3]}}}, "fastest_reaction_by_r²SCAN+rVV10_at_250_C": {"equation": "OH* + BuPO₃H₂ → O₂P(OH)Bu* + H₂O", "doubts": ["Some of these results are doubtful; see the notes after them."], "sort": "condensation of its O–H with the face's O–H group", "lengths_at_its_top_Å": {"O–H, parting": 1.61, "H–O, forming": 0.99, "Hf–O, forming": 2.83}, "vibrations": "calculated and estimated", "log10_prefactor_per_second_at_250_C": 12.7, "notes_on_the_results": {"doubts": ["Another proposed path, which might be lower, came to nothing in DFT.", "One of its bonds parts where no saddle was located, so its saddle is that of another stage."]}}, "other_reactions": [{"equation": "BuPO₃H₂ → PC₄H₁₀O₃* + H*", "notes_on_the_results": {"doubts": ["No barrier was found."]}}, {"equation": "BuPO₃H₂ → O₂P(OH)Bu* + H*, by O–H scission", "doubts": ["Some of these results are doubtful; see the notes after them."], "notes_on_the_results": {"doubts": ["At 250 °C its product mostly falls back.", "Another proposed path, which might be lower, came to nothing in DFT."]}}]}}, "inhibitor_layers": {"Ru(0001)": {"form": "a layer of PC₄H₁₀O₃ from BuPO₃H₂, held by O–Ru bonds (BuPO₃H₂ → PC₄H₁₀O₃* + ½ H₂)", "molecules_in_the_cell": 9, "molecules_per_nm2": 5.7, "height_Å": 8.9, "bonds_to_the_face": {"O–Ru": {"for_each_molecule": 2.3, "mean_Å": 2.16}}, "share_of_the_face_hidden_from_above": 1.0, "widest_opening_from_above_Å": 0.0, "widest_opening_with_one_missing_Å": 2.2, "energy_of_adding_the_first_eV": {"r²SCAN+rVV10": -2.27, "rev-vdW-DF2": -1.89, "optB88-vdW": -2.03, "spread": "0.38 eV (17%)"}, "loss_by_heat": {"equation": "2 PC₄H₁₀O₃* → P₂C₈H₁₈O₅* + H₂O*", "doubts": ["An acid's layer on a metal may also decompose by C–H scission, which wasn't searched, and so may go far sooner than this.", "Some of these results are doubtful; see the notes after them."], "vibrations": "calculated and estimated", "notes_on_the_results": {"doubts": ["By r²SCAN+rVV10 at 250 °C its product mostly falls back, so its rate of crossing is an upper limit on its decomposing by this path.", "Bonds other than its own changed too, and the energies include that.", "In 2 PC₄H₁₀O₃* → P₂C₈H₁₈O₅* + H₂O* nothing was followed to the gas. Its products lie where the path ended, which may be far above their lowest places. So the molecule may decompose nearly as fast as it crosses that top."]}}, "loss_by_H₂O": {"equation": "C₄H₁₀O₃P* + H₂O → BuPO₃H₂ + OH* (one of its paths)", "doubts": ["Some of these results are doubtful; see the notes after them."], "note": "In r²SCAN+rVV10 its top is crossed far faster than this, and the rate is set by the escape of what leaves.", "vibrations": "calculated", "notes_on_the_results": {"doubts": ["This is of H₂O's binding. The face has rearranged under the bound molecule, in that 1 of its Ru–O bonds parted. The binding includes that, and no barrier to it was searched for."]}}}, "HfO₂": {"form": "a layer of PC₄H₁₀O₃ from BuPO₃H₂, held by O–Hf bonds, in place of some of the face's OH (BuPO₃H₂ + OH* → PC₄H₁₀O₃* + H₂O)", "doubts": ["Some of these results are doubtful; see the notes after them."], "molecules_in_the_cell": 4, "molecules_per_nm2": 3.3, "height_Å": 5.4, "bonds_to_the_face": {"O–Hf": {"for_each_molecule": 2.0, "mean_Å": 2.19}}, "hydrogen_bonds": {"the face's O–H to its O": {"for_each_molecule": 0.5, "mean_Å": 2.08}, "its O–H to the face's O": {"for_each_molecule": 0.5, "mean_Å": 1.73}}, "share_of_the_face_hidden_from_above": 0.93, "widest_opening_from_above_Å": 1.6, "widest_opening_with_one_missing_Å": 3.3, "face's_protons_left_in_the_cell": {"O–H": 4}, "energy_of_adding_the_first_eV": {"r²SCAN+rVV10": -2.15, "rev-vdW-DF2": -1.81, "optB88-vdW": -2.03, "HSE06-D3(BJ)": -2.25, "ωB97M-V": -2.28, "spread": "0.47 eV (22%)"}, "loss_by_heat": {"equation": "C₄H₁₀O₃P* + H* → BuPO₃H₂", "doubts": ["Some of these results are doubtful; see the notes after them."], "note": "In r²SCAN+rVV10 its top is crossed far faster than this, and the rate is set by the escape of what leaves.", "reaction_energy_with_the_by_product_in_the_gas_eV": {"r²SCAN+rVV10": 4.0, "rev-vdW-DF2": 3.52, "optB88-vdW": 3.91, "HSE06-D3(BJ)": 4.0, "ωB97M-V": 4.18, "spread": "0.66 eV (16%)"}, "vibrations": "calculated and estimated", "notes_on_the_results": {"doubts": ["Its top has no imaginary vibration among the atoms that were moved, so it's very flat, or needs more of the face to move.", "The layer is crowded, in that its weakest molecule gains up to 0.8 eV less than a lone one in r²SCAN+rVV10. Any one molecule's loss can relieve that, so a fast loss may only thin the layer."]}}, "loss_by_H₂O": {"equation": "C₄H₁₀O₃P* + H₂O → BuPO₃H₂ + OH*", "doubts": ["Some of these results are doubtful; see the notes after them."], "note": "In r²SCAN+rVV10 its top is crossed far faster than this, and the rate is set by the escape of what leaves.", "vibrations": "calculated", "notes_on_the_results": {"doubts": ["Its saddle is very loose, or another motion's.", "This is of H₂O's binding. The face has rearranged under the bound molecule, in that 1 of its Hf–O bonds parted. The binding includes that, and no barrier to it was searched for.", "The layer is crowded, in that its weakest molecule gains up to 0.8 eV less than a lone one in r²SCAN+rVV10. Any one molecule's loss can relieve that, so a fast loss may only thin the layer."]}}, "notes_on_the_results": {"doubts": ["A proton moved as the first molecule relaxed, so that its energy is that of PC₄H₉O₃, and not quite its equation's.", "Its first molecule's energy is -2.15 eV in r²SCAN+rVV10, where the separate calculation of its reactions on the clean face gave -1.65, at another site or in another pose or cell."]}}}, "precursor_on_a_full_layer": {"Ru(0001)": {"whole_molecule": {"held_by": "no bond or hydrogen bond, going by distances", "shortest_distances_Å": {"its H to an inhibitor's H": 2.18}, "height_of_its_Hf_above_the_undisturbed_layer's_highest_heavy_atom_Å": 3.1, "bader_charge_of_the_bound_molecule_e": 0.01, "binding_energy_eV": {"r²SCAN+rVV10": -0.68, "rev-vdW-DF2": -0.59, "optB88-vdW": -0.93, "spread": "0.34 eV (50%)"}, "vibrations": "estimated", "desorption": {"log10_rate_constant_per_second": {"r²SCAN+rVV10": [12.4, "at once", "at once"], "rev-vdW-DF2": ["at once", "at once", "at once"], "optB88-vdW": [9.4, 11.5, 12.9]}}}, "notes_on_the_results": {"doubts": ["The search met a form of the layer that lies 0.36 eV below the one that it was given, and its energies count from that."]}}, "HfO₂": {"cell": "1.19 nm², with 169 atoms in the slab and its layer, 1×1 k-points and a cutoff of 540 eV", "not_searched": ["The clean face's reaction Hf(NEtMe)₄ → Hf(NEtMe)₃* + NEtMe* wasn't searched here."], "whole_molecule": {"held_by": "no bond or hydrogen bond, going by distances", "shortest_distances_Å": {"its H to an inhibitor's H": 2.23}, "height_of_its_Hf_above_the_undisturbed_layer's_highest_heavy_atom_Å": 3.3, "bader_charge_of_the_bound_molecule_e": 0.02, "binding_energy_eV": {"r²SCAN+rVV10": -0.8, "rev-vdW-DF2": -0.72, "optB88-vdW": -1.11, "HSE06-D3(BJ)": -0.82, "ωB97M-V": -0.9, "spread": "0.39 eV (49%)"}, "vibrations": "estimated", "desorption": {"log10_rate_constant_per_second": {"r²SCAN+rVV10": [12.3, "at once", "at once"], "rev-vdW-DF2": ["at once", "at once", "at once"], "optB88-vdW": [8.6, 10.9, 12.4], "HSE06-D3(BJ)": [12.0, "at once", "at once"], "ωB97M-V": [11.0, 12.8, "at once"]}}}, "other_reactions": [{"equation": "Hf(NEtMe)₄ → HfC₁₂H₃₂N₄(H)*, with what it took from the face in brackets", "doubts": ["Some of these results are doubtful; see the notes after them."], "r²SCAN+rVV10": {"reaction_energy_eV": -0.06}, "notes_on_the_results": {"doubts": ["At 250 °C its product mostly falls back.", "Its saddle wasn't followed down to the reactants and the products.", "Other bonds changed too, or an inhibitor was pushed up, and the energies include that."]}}]}}, "precursor_on_a_layer_with_one_molecule_missing": {"Ru(0001)": {"whole_molecule": {"held_by": "no bond or hydrogen bond, going by distances", "shortest_distances_Å": {"its H to an inhibitor's H": 2.23}, "height_of_its_Hf_above_the_undisturbed_layer's_highest_heavy_atom_Å": 3.1, "bader_charge_of_the_bound_molecule_e": 0.02, "binding_energy_eV": {"r²SCAN+rVV10": -0.69, "rev-vdW-DF2": -0.61, "optB88-vdW": -0.94, "spread": "0.33 eV (48%)"}, "vibrations": "estimated", "desorption": {"log10_rate_constant_per_second": {"r²SCAN+rVV10": ["at once", "at once", "at once"], "rev-vdW-DF2": ["at once", "at once", "at once"], "optB88-vdW": [10.5, 12.4, "at once"]}}}, "notes_on_the_results": {"doubts": ["The search met a form of the layer that lies 0.59 eV below the one that it was given, and its energies count from that."]}}}, "comparison": {"about": "These are calculated steps on ideal slabs, and no forecast of whether or where a film grows, even where the methods agree. A rule that we built on such steps called 22 of 50 published cases of selective deposition rightly (44%), where always saying “no selectivity” gets 25. What follows comes from the same states as the rates above. The precursor's uptake is how often an empty site gains it for at least a second. Where the bound molecule stays that long, every collision is assumed to count, less any that a calculated saddle before that state turns back. Otherwise it's the collisions times the chance of its likeliest reaction that leaves its central atom there. It has a range where a product can fall back or carry that atom off, or where the whole molecule, if it ignored its neighbours, would fill most sites but leaves within a second, as the further step that uses that state up takes a second or no time. Where r²SCAN+rVV10 has a by-product leave within that second, its calculated exit is the further step, and gives no range. By our own criterion the inhibitor stays where a lone molecule takes the layer's form within 100 s at 100 Pa, and then can't return to the gas within a second. A form that loses an H to a metal, or an acidic one to a bare metallic nitride's N or a metal's adsorbed O (whose hop to the metal is assumed), stays instead unless it's over 0.2 eV uphill in free energy, with that H adsorbed or gone as H₂ at 0.1 Pa, and always where we lack the H's energy. The layer is then taken to be complete, unless heat removes one of its molecules, or takes one over the top of a scission on a metal (other than a β hydrogen's), within a second, which may only thin it, and the precursor then has no rate. Nor has it where a form that wouldn't last crosses such a top, or loses one of two fragments other than H, sooner than it returns to the gas. Otherwise, where no form stays the surface is taken to be clean, though a few molecules may still break there, and where only another form does, whose layer wasn't calculated, the precursor has no rate. A layer is full by our own cut-off on what a further molecule gains, and a missing molecule's site is as it was before the inhibitor came. Further bonds, cross-links and reactions of a molecule's leftover ligands are left out, and only a few sorts of loss were searched. A form that has given off a by-product is assumed not to return, though on a hydroxylated oxide it might, by taking a neighbouring OH's proton.", "the_inhibitor's_fate": {"Ru(0001)": {"note": "These leave out a possible way of decomposing, which wasn't searched.", "rev-vdW-DF2": ["stays", "stays", "thins or decomposes"], "optB88-vdW": ["stays", "stays", "thins or decomposes"]}, "HfO₂": {"r²SCAN+rVV10": ["stays", "stays", "stays"], "rev-vdW-DF2": ["stays", "stays", "stays"], "optB88-vdW": ["stays", "stays", "stays"], "HSE06-D3(BJ)": ["stays", "stays", "stays"], "ωB97M-V": ["stays", "stays", "stays"]}}, "log10_of_the_precursor's_uptake_on_Ru(0001)_over_that_on_HfO₂": {"without the inhibitor": {"r²SCAN+rVV10": [0.0, 0.0, 0.0], "rev-vdW-DF2": [0.0, 0.0, 0.0], "optB88-vdW": [0.0, 0.0, 0.0], "spread": [0.0, 0.0, 0.0]}}, "at_250_C": {"the inhibitor": "By r²SCAN+rVV10, on Ru(0001) the inhibitor stays, and on HfO₂ it stays. On Ru(0001) the layer may decompose far sooner than calculated, by a scission that wasn't searched. On HfO₂ one more molecule would still lower the free energy, by up to 0.8 eV, so a real layer may be denser, and may block better. The film's own surface is like HfO₂, so in this model further doses of the inhibitor would fare on the film as they do there.", "without the inhibitor": "By r²SCAN+rVV10, on Ru(0001) the precursor binds by 3.9 eV and stays, and is assumed to be taken up at every collision, which is an upper limit, as any barrier on its way in is left out. On HfO₂ the precursor is taken up by reacting (O–H* + Hf(NEtMe)₄ → O–Hf(NEtMe)₃* + HNEtMe), at about 10^4 s⁻¹. Its calculated uptake is within tenfold on the two by all 3 methods. It's over 1 s⁻¹ on both by all 3 methods."}}, "run_times": {"about": "Measured hours of all the calculations that this pair draws on, most of which other records share. A card is a GPU.", "programs": ["dft", "dft", "PET-MAD-S 1.6.0", "dft-python", "simple-dftd3 1.7"], "r²SCAN+rVV10": {"core_hours": 3495.84}, "rev-vdW-DF2": {"core_hours": 353.78}, "optB88-vdW": {"core_hours": 428.07}, "HSE06-D3(BJ)": {"core_hours": 71.06, "card_hours": 0.27}, "ωB97M-V": {"core_hours": 283.7, "card_hours": 0.66}, "searches, and other runs": {"core_hours": 1694.67, "card_hours": 0.37}}}